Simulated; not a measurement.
{"formula": "V2Mn4Ga3C3", "space_group": "C2/c", "property": "orbital make-up of the electronic states", "method": {"name": "r²SCAN, with Löwdin's projections of the states", "program": "our DFT code", "known_error": "In our tests on 61 crystals, our DFT code and VASP agreed within 0.05 eV on a centre and 1 point on a share nine times in ten, but another choice of orbitals often changes a share by 10 to 60% of itself, and typically moves a centre by 0.1 eV, or by 0.3 for an early metal's d and 0.7 for a metal's p."}, "notes": ["Our DFT code projects the states on free atoms' orbitals, made orthogonal by Löwdin's method, and our own script averages over energy, so counts and shares are approximate.", "A shell's centre is the mean energy of the middle 80% of its filled states, over all its element's atoms, and its marks are the means around their 10% and 90% points. Its count includes its share of the bonds, so a formally empty shell has one too.", "Energies are from the Fermi level, and states are counted down to −12 eV, or −17 for V 3d, Ga 4s, Ga 4p and C 2p. A shell may have gaps between its marks, so its centre is a mean and needn't be a level. Weight in a distant band can pull a mark far out, and the centre too.", "Densities of states are of both spins, and are converged to about 5%, except beside narrow peaks and in dips. Those at the Fermi level are averaged over about 0.1 eV, so beside a steep edge they take in its tail.", "The rest of the states lies in shells that aren't named, such as most elements' outer s, or in no orbital, as between the atoms. Most metals' empty p shells aren't projected on, so their neighbours' counts and shares take in part of that weight.", "The remaining notes are on the crystal's structure and ground state.", "r²SCAN can give a metal moments that are too large, or that the real one lacks, and can choose the wrong order."], "structure": {"cell": {"a": 8.731, "b": 5.055, "c": 12.998, "beta": 103.06}, "sites": [["V", "8f", 0.0576, 0.0853, 0.9169], ["Mn", "8f", 0.113, 0.4193, 0.0896], ["Mn", "8f", 0.2189, 0.4147, 0.4104], ["Ga", "4e", 0, 0.5853, 0.25], ["Ga", "8f", 0.1648, 0.0819, 0.2501], ["C", "4c", 0.25, 0.25, 0], ["C", "8f", 0.0827, 0.2478, 0.5001]], "relaxed_in": "r²SCAN", "starting_structure": "a calculated one from the Open Quantum Materials Database"}, "values": {"filled_shells": {"V 3d": {"electrons_per_atom": 3.9, "centre_eV": -2.72, "lower_mark_eV": -6.9, "upper_mark_eV": -0.4}, "Mn 3d": {"electrons_per_atom": 5.6, "centre_eV": -2.88, "lower_mark_eV": -5.4, "upper_mark_eV": -0.8}, "Ga 4s": {"electrons_per_atom": 1.2, "centre_eV": -6.76, "lower_mark_eV": -9.9, "upper_mark_eV": -3.0}, "Ga 4p": {"electrons_per_atom": 2.3, "centre_eV": -3.79, "lower_mark_eV": null, "upper_mark_eV": -1.1}, "C 2p": {"electrons_per_atom": 3.4, "centre_eV": -4.65, "lower_mark_eV": -6.5, "upper_mark_eV": -2.0}}, "states_at_the_fermi_level_per_eV_per_atom": 0.46, "mean_states_per_eV_per_atom_in_ranges_from_the_fermi_level": {"−1.5 to 0 eV": 0.52, "−0.3 to 0 eV": 0.43, "0 to 0.3 eV": 0.35, "0 to 1.5 eV": 0.56}, "shares_at_the_fermi_level_percent": {"Mn 3d": 50, "V 3d": 28, "Ga 4p": 13, "C 2p": 4, "Ga 4s": 1, "the rest": 4}, "states_at_the_fermi_level_per_eV_per_atom_of_its_element": {"V 3d": 0.78, "Mn 3d": 0.69, "Ga 4s": 0.022, "Ga 4p": 0.24, "C 2p": 0.083}}, "ground_state": {"method": "r²SCAN", "program": "our DFT code", "energy_above_hull_meV_per_atom": 53, "magnetic_order": "antiferromagnetic"}, "notes_on_the_results": {"notes": ["Part of Ga 4p lies far down, among the s bands, which pull its lower mark down to −8.5 eV, so that isn't given as a value.", "Within 1.5 eV of the Fermi level the density of states, per eV and atom and averaged over about 0.1 eV, is highest (1.01) at the upper end of that range. Within 1.5 eV of the Fermi level it is lowest (0.30) at +0.25 eV."]}, "run_times": {"this_property": ["Our DFT code, r²SCAN single point with density of states (24 atoms, 8×8×8 k-mesh, 16×16×16 k-mesh for the density of states, spin-polarised): 36 min on 16 vCPUs (Intel Xeon)."]}}